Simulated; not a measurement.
{"formula": "CaGa2As2", "space_group": "R-3m", "property": "point defect", "of": {"defect": "Sn on As's site"}, "method": {"name": "HSE06 supercell at one k-point, with the atoms held where r²SCAN left them after a search in PBEsol, and corrected for its size", "program": "VASP 6.6.1, with our DFT code for the band gap and the permittivities, and pydefect 0.10.1 for the correction", "known_error": "Only two deep acceptors' levels were checked, which were 0.06 and 0.13 eV deeper than measured."}, "notes": ["Charges from +1 to −1 were calculated, in a supercell of 50 atoms whose images lie 10.3 Å apart. There, at one mean-value k-point, away from Γ, VASP relaxed eight defect structures with PBEsol, and then, with r²SCAN, the best at each charge that the defect held. A relaxation stops, often at its first step in the second functional, once it is predicted to gain under 4 meV more in the first or 8 meV in the second, and that gain is counted. One that runs out of steps may have up to 50 meV left. The size correction (after Kumagai and Oba) uses a static permittivity of 16.5 to 19.5 by axis, from our DFT code's perturbation theory with r²SCAN. That functional gives this crystal a direct gap of only 0.23 eV, so the permittivity is a rough one, from a coarse k-mesh that avoids the points of high symmetry.", "A shallow level's depth isn't the hybrid's own, since the model takes its mass and permittivity from the study in r²SCAN."], "caution": "Some of these results are doubtful; see the notes after them.", "values": {"host_band_gap_eV": 0.4, "stable_charges": [0, -1], "transition_levels": [{"charges": "0/-1", "above_valence_band_eV": 0.0, "below_conduction_band_eV": 0.4, "kind": "shallow acceptor"}]}, "structure": {"cell": {"a": 3.987, "c": 24.966}, "sites": [["Ca", "3a", 0, 0, 0], ["Ga", "6c", 0, 0, 0.4513], ["As", "6c", 0, 0, 0.2564]], "relaxed_in": "r²SCAN", "starting_structure": "a calculated one from the Materials Project"}, "ground_state": {"method": "r²SCAN", "program": "our DFT code", "energy_above_hull_meV_per_atom": 0, "magnetic_order": "none"}, "notes_on_the_results": {"notes": ["VASP then ran HSE06 on two of the defect's structures and on the perfect cell, with the atoms held. Those are the states that were stable in r²SCAN or might become so, and the hybrid hasn't tested any other charge. The valence-band top is the perfect cell's highest level, moved by r²SCAN's step from its k-point to the true top, and the gap of 0.4 eV is HSE06's by our DFT code.", "As the Fermi level rises through the gap, the defect's charge goes from 0 to −1. (0/−1) is shallow: no deeper state of its hole was found, and a hydrogen-like model with a calculated band mass of 0.13 free-electron masses binds it by under 0.01 eV. No positive state was found to be stable in the gap.", "Counting from the valence-band top, the study from r²SCAN's energies, in the same gap, has (0/−1) shallow, under 0.01 eV from the valence-band top by a hydrogen-like model.", "At a charge of −1, it has 3 Ga at 2.59 Å and 3 Ca at 3.07 Å, where As had 3 Ga at 2.52 Å and 3 Ca at 3.00 Å.", "With so narrow a gap in r²SCAN the bands are far from parabolic, so the band mass is rough, and so is a shallow level's depth. Only the nearest neighbours are listed, so longer bonds may be left out.", "Another form of this crystal is 2 meV per atom lower, so this one may be unstable to a distortion that this supercell can't hold.", "The remaining notes are on the crystal's structure and ground state.", "In r²SCAN, a gap as narrow as this crystal's is often half the real one, or less."]}, "run_times": {"this_property": ["Our DFT code, r²SCAN single point (5 atoms, 100 k-points): 5 s on 4 vCPUs (Intel Xeon 6975P-C).", "Our DFT code, HSE06 single point with band energies, 2 runs (5 atoms, 196 k-points, bands at 3 k-points): 32 to 47 s each on 16 vCPUs (AMD EPYC).", "Our DFT code, r²SCAN single point with band energies (5 atoms, 200 k-points, bands at 4 k-points): 8 s on 4 vCPUs (AMD EPYC 9R45).", "Our DFT code, r²SCAN DFPT permittivity and Born charges with their ground state (5 atoms, 100 k-points): 3.2 min on 4 vCPUs (Intel Xeon 6975P-C).", "Our DFT code, r²SCAN DFPT Γ-point phonons with their ground state (5 atoms, 100 k-points): 12 min on 4 vCPUs (AMD EPYC 7R32).", "pydefect, finite-size charge corrections, 9 runs: 2 to 3 s each on 4 vCPUs (AMD EPYC), summing to 26 s.", "Its runs, timed or not, include those on the perfect crystal, and the semilocal search for the defect's structures."]}}